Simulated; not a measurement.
{"formula": "CuBe2F6", "space_group": "C2/c", "property": "electric field gradients and quadrupole couplings", "method": {"name": "r²SCAN+U (U = 3 eV on Cu)", "program": "dft", "known_error": "In our tests on 74 crystals, none a known magnet or with a U, 83 quadrupole couplings lay typically 10% from the measured ones, but small ones can be far off, and in four salts with nearly degenerate d orbitals Fe's Mössbauer splittings were mostly 1.6 to 3 times too large."}, "notes": ["The gradients are for atoms at rest. Vzz is the tensor's principal value of largest size. A coupling is the size of eQVzz/h, for the isotope's tabulated quadrupole moment Q (Stone, IAEA, INDC(NDS)-0833, 2021). A site's number counts its element's sites in the structure's order.", "The gradients are those of the magnetic state, whose order, uneven filling of the orbitals or slight distortion can give a site a gradient or an asymmetry that the structure's symmetry forbids. Where it makes a site's atoms differ, the largest is given. An NQR line leaves out the hyperfine field of that order, which would split it.", "The remaining notes are on the crystal's structure and ground state.", "In our tests on five chlorides and bromides, the gap in r²SCAN with a U was up to 1.5 eV too narrow. We have tested no fluoride, whose gap may be several eV too narrow.", "r²SCAN+U can choose the wrong magnetic order, or give one to a crystal that really has none."], "caution": "Some of these results are doubtful; see the notes after them.", "structure": {"cell": {"a": 9.249, "b": 8.526, "c": 5.223, "beta": 105.97}, "sites": [["Cu", "4e", 0, 0.1032, 0.25], ["Be", "8f", 0.1955, 0.4205, 0.2269], ["F", "8f", 0.1274, 0.0664, 0.6828], ["F", "8f", 0.1397, 0.4977, 0.4523], ["F", "8f", 0.1457, 0.248, 0.2021]], "relaxed_in": "r²SCAN+U (U = 3 eV on Cu)", "starting_structure": "a calculated one from the Alexandria database"}, "values": {"sites": {"Cu": {"Vzz_1e21_V_per_m2": -25.2, "asymmetry": 0.03, "Vzz_axis": "at 89° to its shortest bond (to F)", "isotope": "63Cu", "quadrupole_coupling_size_MHz": 134, "highest_NQR_line_MHz": 67.1}, "Be": {"Vzz_1e21_V_per_m2": 0.16, "asymmetry": 0.26, "isotope": "9Be", "quadrupole_coupling_size_MHz": 0.205, "highest_NQR_line_MHz": 0.103}, "F1": {"Vzz_1e21_V_per_m2": 8.51, "asymmetry": 0.81}, "F2": {"Vzz_1e21_V_per_m2": 10.5, "asymmetry": 0.14}, "F3": {"Vzz_1e21_V_per_m2": 11.9, "asymmetry": 0.2}}}, "ground_state": {"method": "r²SCAN+U", "program": "dft", "energy_above_hull_meV_per_atom": 25, "magnetic_order": "antiferromagnetic"}, "notes_on_the_results": {"notes": ["By Löwdin's projections, Cu's d orbitals hold 9.14 electrons, and dxy + dx²−y² − (dxz + dyz)/2 − dz² is −0.80, with z along the axis of Vzz. These counts move charge from anions to cations, so they compare only between sites with like neighbours, and to about 0.03 electron. A positive imbalance makes Vzz more positive, but uneven p orbitals, which aren't counted, often outweigh it.", "Where the asymmetry is near 1, Vzz's sign and axis say little.", "The remaining notes are on the crystal's structure and ground state.", "The electrons with a U may settle in several states, and this is the lowest that a search found in this cell."]}, "run_times": {"this_property": ["r²SCAN+U single point with electric field gradients (36 atoms, 112 k-points, spin-polarised): 35 s on 16 vCPUs (Intel Xeon).", "r²SCAN+U single point (36 atoms, 112 k-points, spin-polarised): 53 s on 16 vCPUs (Intel Xeon).", "Together these used 23 vCPU-minutes."]}}